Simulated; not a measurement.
{"formula": "Mg3Rh3Zn2B", "space_group": "P-62m", "property": "plasma frequency and Fermi velocity", "method": {"name": "r²SCAN", "program": "The DFT code and BoltzTraP2 26.3.1", "known_error": "In our tests on 28 metals, its plasma frequencies missed the measured ones by 13% in the median and were mostly too high, most of all in the magnets Fe and FeSn, at 1.7 and 2.6 times the measured."}, "notes": ["BoltzTraP2 interpolated the bands from 168 irreducible k-points. The sums over the Fermi surface are at 300 K, without spin–orbit coupling. The plasma frequency is Drude's, unscreened. All electrons are taken to have one mean free path λ, which isn't calculated. Correlations that make electrons heavier are left out."], "values": {"plasma_frequency_eV": 3.91, "rms_fermi_velocity_1e5_m_per_s": 5.84, "resistivity_times_mean_free_path_1e-16_ohm_m2": 20.4, "lowest_plasma_frequency_eV": 3.83, "highest_plasma_frequency_eV": 4.05, "resistivity_times_mean_free_path_along_best_axis_1e-16_ohm_m2": 18.3, "resistivity_times_mean_free_path_along_worst_axis_1e-16_ohm_m2": 21.6}, "structure": {"cell": {"a": 6.903, "c": 2.982}, "sites": [["Mg", "3f", 0.3776, 0, 0], ["Rh", "3g", 0.7588, 0, 0.5], ["Zn", "2d", "1/3", "2/3", 0.5], ["B", "1a", 0, 0, 0]], "relaxed_in": "r²SCAN", "starting_structure": "a calculated one from the Alexandria database"}, "ground_state": {"method": "r²SCAN", "program": "dft", "energy_above_hull_meV_per_atom": 26, "magnetic_order": "none"}, "notes_on_the_results": {"notes": ["The plasma frequency is 3.83 eV in the ab plane and 4.05 along c, with a root mean square of 3.91. On their own k-mesh, these sums have 0.23 states per eV and atom at the Fermi level.", "The resistivity times λ is 21.6 × 10⁻¹⁶ Ω m² in the ab plane and 18.3 along c, with a harmonic mean of 20.4."]}, "run_times": {"this_property": ["r²SCAN single point with band energies, 2 runs (9 atoms, 468 k-points): 18 s (bands at 72 k-points) and 25 s (bands at 168 k-points) on 4 vCPUs (AMD EPYC).", "r²SCAN single point with band energies (9 atoms, 468 k-points, bands at 320 k-points): 15 s on 16 vCPUs (AMD EPYC).", "BoltzTraP2, band interpolation and Boltzmann transport, 2 runs (9 atoms): 8 s (5 bands, 72 irreducible k-points) and 10 s (6 bands, 168 irreducible k-points) on 4 vCPUs (AMD EPYC).", "Together these used 8.1 vCPU-minutes."]}}